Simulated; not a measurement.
{"formula": "TiGe2O6", "space_group": "C2/c", "property": "point defect", "of": {"defect": "Al on Ge's site"}, "method": {"name": "HSE06 supercell at one k-point, with the atoms held where r²SCAN left them after a search in PBEsol, and corrected for its size", "program": "VASP 6.6.1, with our DFT code for the band gap and the permittivities, and pydefect 0.10.1 for the correction", "known_error": "Only two deep acceptors' levels were checked, which were 0.06 and 0.13 eV deeper than measured; it binds localised holes less deeply than our study in r²SCAN, by up to 2 eV in the widest gaps."}, "notes": ["Charges from +3 to −1 were calculated, in a supercell of 72 atoms whose images lie 10.0 Å apart. There, at one mean-value k-point, away from Γ, VASP relaxed 18 defect structures with PBEsol, and then, with r²SCAN, the best at each charge that the defect held. A relaxation stops, often at its first step in the second functional, once it is predicted to gain under 4 meV more in the first or 8 meV in the second, and that gain is counted. One that runs out of steps may have up to 50 meV left. The size correction (after Kumagai and Oba) uses a static permittivity of 9.3 to 13.0 by axis.", "Only the nearest neighbours are listed, so longer bonds may be left out.", "In such a compound of Ti, HSE06's gap may be too wide as well as too narrow, and the levels' depths err with it.", "The remaining notes are on the crystal's structure and ground state.", "In a wide-gap oxide of Ti, V, Nb, Ta, Mo or W, the gap in r²SCAN is typically 0 to 15% below the measured edge of absorption, by our tests."], "caution": "Some of these results are doubtful; see the notes after them.", "structure": {"cell": {"a": 9.968, "b": 8.89, "c": 5.554, "beta": 109.84}, "sites": [["Ti", "4e", 0, 0.1019, 0.25], ["Ge", "8f", 0.2049, 0.4139, 0.2571], ["O", "8f", 0.1075, 0.0681, 0.6252], ["O", "8f", 0.1346, 0.4768, 0.9442], ["O", "8f", 0.1418, 0.23, 0.2448]], "relaxed_in": "r²SCAN", "starting_structure": "a calculated one from the Alexandria database"}, "values": {"host_band_gap_eV": 5.13, "stable_charges": null, "transition_levels": [{"charges": "+2/-1", "above_valence_band_eV": null, "below_conduction_band_eV": null}]}, "ground_state": {"method": "r²SCAN", "program": "our DFT code", "energy_above_hull_meV_per_atom": 51, "magnetic_order": "none"}, "notes_on_the_results": {"notes": ["VASP then ran HSE06 on five of the defect's structures and on the perfect cell, with the atoms held. Those are the states that were stable in r²SCAN or might become so, and the hybrid hasn't tested any other charge. The valence-band top is the perfect cell's highest level, moved by r²SCAN's step from its k-point to the true top, and the gap of 5.1 eV is HSE06's by our DFT code.", "The study in r²SCAN has these doubts. The closed shell at a charge of +1 came out unstable beside a stable open one, from whose structure it wasn't started. So a lower form or spin of it may have been missed, and its energy and levels aren't settled. By this method a hole also traps itself in the perfect crystal, by 0.80 eV, so no more than the rest of its depth binds it to the defect. The hybrid ran only on its structures, so a level beside a charge of +1 isn't settled here either.", "As the Fermi level rises through the gap, the defect's charge seems to go from +2 to −1. (+2/−1) isn't settled, and came out 1.27 eV above the valence-band top and 3.86 eV below the conduction-band bottom. It takes more than one electron at once (negative U), and there the charge +1 lies 0.42 eV higher and 0 lies 0.13 eV higher.", "Counting from the valence-band top, the study from r²SCAN's energies, in the same gap, has (+2/0) unsettled at 0.93 eV; (0/−1) at 1.62 eV. That study's energy at a charge of 0 isn't plain r²SCAN's, whose self-interaction tends to spread a carrier. The trapped hole's energy is taken from its orbital, as calculated in the same structure without that carrier. Not all of that study's levels are settled.", "At a charge of −1, it has 4 O at 1.72 to 1.81 Å, where Ge had 4 O at 1.73 to 1.77 Å. At a charge of +2, with one unpaired electron and 92% of the atoms' spin on two O, it has 4 O at 1.71 to 1.92 Å, where Ge had 4 O at 1.73 to 1.77 Å (of which 1 O is now 2.11 Å away), and lies 0.6 Å off the site, and one O atom has moved 1.3 Å off its site, and two O have formed a bond of 1.37 Å.", "At a charge of +2, HSE06 leaves a force of 1.3 eV/Å, net of any in the perfect cell, on an atom, so that state might gain up to some tenths of an eV by relaxing. With self-interaction taken out, the study in r²SCAN traps a hole 1.62 eV from the valence-band top, at a charge of 0. Methods can differ by half an eV or more on such a carrier, even on one structure."]}, "run_times": {"this_property": ["Our DFT code, r²SCAN single point (18 atoms, 36 k-points): 8 s on 4 vCPUs (AMD EPYC).", "Our DFT code, HSE06 single point with band energies (18 atoms, 30 k-points, bands at 3 k-points): 69 s on 16 vCPUs (AMD EPYC).", "Our DFT code, r²SCAN single point with band energies (18 atoms, 90 k-points, bands at 4 k-points): 14 s on 4 vCPUs (AMD EPYC).", "Our DFT code, r²SCAN DFPT Γ-point phonons, permittivity and Born charges with their ground state (18 atoms, 36 k-points, further k-points of its own for the field's response): 34 s on 16 vCPUs (AMD EPYC).", "pydefect, finite-size charge corrections, 35 runs: 1 to 4 s each on 4 vCPUs (AMD EPYC), summing to 80 s.", "Its runs, timed or not, include those on the perfect crystal, and the semilocal search for the defect's structures."]}}